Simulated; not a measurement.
{"formula": "TlCoPaS3", "space_group": "Cmcm", "property": "Bader charges", "method": {"name": "r²SCAN, with Bader's analysis of the density", "program": "our DFT code", "known_error": "In our tests on over 100 crystals, our DFT code's and VASP's mean charges of an element differed by 0.01 e in the median, and by about 0.3 e at most, in perchlorates, where our DFT code's match a calculation with all the electrons."}, "notes": ["A Bader charge is not an oxidation state: in a salt it's usually smaller, and in an alloy it also counts how the atoms share the space.", "Our own script averages the atoms' charges, and gives any maximum of the density on a bond between two like atoms of a non-metal or metalloid to those atoms.", "Electrons between the atoms, as in an electride, count as an atom's unless the density has a maximum there.", "The values leave out spin–orbit coupling.", "The remaining notes are on the crystal's structure and ground state.", "Few compounds of Pa have been made, so a missing competing phase is likelier than usual.", "A partly filled 5f shell has several states in r²SCAN, and a calculation can end in one that is up to 0.1 eV per atom above the lowest, with another gap and another ranking of the magnetic orders.", "r²SCAN puts the filled 5f levels of protactinium too high and the empty ones too low, which can close a gap, and then makes its magnetic order unreliable.", "Without a U, r²SCAN can turn an insulating sulfide or selenide with moments into a metal, as r²SCAN did GaV₄S₈ in our tests, though most such metals had no gap in HSE06 either.", "r²SCAN can give a metal moments that are too large, or that the real one lacks, and can choose the wrong order.", "r²SCAN puts the magnetic metals Cr, Fe and Co too low in energy beside many of their compounds, so this crystal's energy above the hull may be too high."], "caution": "The crystal's structure or ground state is in some doubt; see the notes after the results.", "structure": {"cell": {"a": 3.804, "b": 14.631, "c": 10.099}, "sites": [["Tl", "4c", 0, 0.2535, 0.25], ["Co", "4c", 0, 0.5332, 0.25], ["Pa", "4a", 0, 0, 0], ["S", "4c", 0, 0.9378, 0.25], ["S", "8f", 0, 0.3757, 0.5669]], "relaxed_in": "r²SCAN", "starting_structure": "a calculated one from the Alexandria database"}, "values": {"mean_charges_e": {"Tl": 0.67, "Co": 0.48, "Pa": 2.12, "S": -1.09}, "mean_basin_volumes_Å3": {"Tl": 29.6, "Co": 12.9, "Pa": 19.0, "S": 26.3}}, "ground_state": {"method": "r²SCAN", "program": "our DFT code", "energy_above_hull_meV_per_atom": 1, "magnetic_order": "ferrimagnetic", "kind_of_order_is_decided_in_this_method": false}, "notes_on_the_results": {"notes": ["The remaining notes are on the crystal's structure and ground state.", "The ground state's moments on protactinium are the spins alone, without the orbital moments that spin–orbit coupling brings. The real moments on protactinium, and their order, may be quite different, or they may vanish.", "The magnetic order is undecided, since the lowest states are too close to rank with confidence."]}, "run_times": {"this_property": ["Our DFT code, r²SCAN single point with Bader charges (12 atoms, 432 k-points, spin-polarised): 79 s on 16 vCPUs (Intel Xeon)."]}}